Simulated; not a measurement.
{"material": "amorphous Al₀.₅Ga₀.₅O₁.₀₉N₀.₂₇ on 4H-SiC", "family": "amorphous insulators on GaN and silicon carbide", "design": {"channel": "4H-SiC", "host": "Al", "guest": "Ga", "share": 0.5, "nitrogen": 0.2}, "what": "one periodic stack of amorphous Al₀.₅Ga₀.₅O₁.₀₉N₀.₂₇ and 4H-SiC(0001), with two interfaces", "formula": "Al25Ga25C120H24N16O63Si120", "method": "Quenched from the melt with the learned potential PET-MAD, and partly relaxed in r²SCAN with the channel's inner planes held. The barriers use this stack's line-up, HSE06 edges for the channel, and dielectric-dependent PBE0 edges for the vibrating glass. The channel is two mirrored halves, whose backs are capped with hydrogen and face each other across a gap.", "check_against_measurements": {"summary": "Barriers for holes were compared with 18 photoemission values from three groups, mostly of simple oxides on GaN. A change of insulator within one group's values was 0.63 eV off, against 1.03 eV for predicting no change, but among the metal oxides alone it was hardly better than predicting no change. Barriers for electrons failed the same check (1.6 eV off, no better than no change), and oxynitrides, the interface's own dipole and the other properties are unchecked.", "properties": {"barrier for holes": {"bar": "missed, with an error in a change of 0.63 eV, where 0.5 was allowed and predicting no change gives 1.03", "least_change_taken_as_resolved": "0.65 eV"}}, "failed": {"barrier for electrons": "an error in a change of 1.63 eV, against a bar of 0.50 and 1.60 for predicting no change"}}, "known_limit": "Against 12 measured cases on GaN and SiC, ten of this method's conduction edges were within about 0.8 eV, as often high as low. MgO's was about 3 eV too low, and that of an oxide of Al and Ti 1.5 eV too high. So a change in the barrier for electrons between insulators was no better than predicting none.", "caveats": ["By our own rule, a cell is partly crystallised if its cations' strongest Bragg peak is over half a perfect crystal's. Glassy ones have 0.15 to 0.4 of it, and some lie between.", "The hybrid's gaps of these glasses can miss those of real films by about 2 eV either way. Silica's is 9.9 eV against a measured 8.9 (Afanas'ev and Stesmans, 2000), and MgO's barriers on GaN are 2.3 eV for holes and 0.1 for electrons, against a measured 1.2 and 2.8 (Supardan and colleagues, 2019)."], "against_photoemission": "This very pair wasn't compared. In the check's Al₂O₃ on 4H-SiC, the insulator's conduction edge over the channel's valence edge is 0.82 eV below one group's measured value, and the barrier for holes is 0.71 eV above one group's measured value. In the check's Al₂Hf₂O₇ on 4H-SiC, the insulator's conduction edge over the channel's valence edge is 0.24 eV below one group's measured value, and the barrier for holes is 1.01 eV above one group's measured value. Nitrogen moves the valence edge, and this design may miss by another amount.", "quench_ps": 13.8, "partly_crystallised": false, "strongest_bragg_peak_of_the_cations": 0.202, "barriers_ev": {"electrons": -0.665, "holes": 2.378}, "r2scan_gap_at_one_k_point_ev": 1.695, "largest_force_left_ev_angstrom": 0.023, "structure_from_learned_potential": {"lattice_angstrom": [[9.228, 5.328, 0.0], [-9.228, 5.328, 0.0], [0.0, 0.0, 45.596]], "sites_fractional": [["Si", 0.9982, 0.5031, 0.6018], ["Si", 0.164, 0.8382, 0.6017], ["Si", 0.9971, 0.0027, 0.5982], ["Si", 0.1638, 0.3356, 0.6], ["Si", 0.3312, 0.6688, 0.6023], ["Si", 0.3339, 0.1694, 0.6015], ["Si", 0.4998, 0.5009, 0.6022], ["Si", 0.6632, 0.8338, 0.6023], ["Si", 0.4947, 0.0037, 0.6004], ["Si", 0.6669, 0.3394, 0.6018], ["Si", 0.8364, 0.675, 0.6024], ["Si", 0.8289, 0.167, 0.5999], ["C", 0.1658, 0.6707, 0.5881], ["C", 0.3297, 0.0021, 0.5869], ["C", 0.1666, 0.1705, 0.5871], ["C", 0.3329, 0.5018, 0.5882], ["C", 0.4975, 0.8355, 0.5879], ["C", 0.4988, 0.3362, 0.5873], ["C", 0.6655, 0.6682, 0.5885], ["C", 0.8289, 0.0002, 0.5864], ["C", 0.6646, 0.1703, 0.5874], ["C", 0.834, 0.5059, 0.5881], ["C", 0.9996, 0.8371, 0.5864], ["C", 0.9973, 0.3349, 0.5869], ["Si", 0.1667, 0.6677, 0.5464], ["Si", 0.3325, 0.0, 0.5458], ["Si", 0.1671, 0.1676, 0.5456], ["Si", 0.3335, 0.5004, 0.5462], ["Si", 0.4993, 0.8334, 0.5463], ["Si", 0.4999, 0.334, 0.5461], ["Si", 0.6665, 0.6667, 0.5465], ["Si", 0.8319, 0.9995, 0.5454], ["Si", 0.6663, 0.1675, 0.5459], ["Si", 0.8335, 0.5014, 0.5464], ["Si", 0.9998, 0.8333, 0.5455], ["Si", 0.9994, 0.3337, 0.5457], ["C", 0.1667, 0.5, 0.5321], ["C", 0.3333, 0.8333, 0.5321], ["C", 0.1667, 1.0, 0.5321], ["C", 0.3333, 0.3333, 0.5321], ["C", 0.5, 0.6667, 0.5321], ["C", 0.5, 0.1667, 0.5321], ["C", 0.6667, 0.5, 0.5321], ["C", 0.8333, 0.8333, 0.5321], ["C", 0.6667, 1.0, 0.5321], ["C", 0.8333, 0.3333, 0.5321], ["C", 0.0, 0.6667, 0.5321], ["C", 0.0, 0.1667, 0.5321], ["Si", 0.1667, 0.5, 0.4906], ["Si", 0.3333, 0.8333, 0.4906], ["Si", 0.1667, 1.0, 0.4906], ["Si", 0.3333, 0.3333, 0.4906], ["Si", 0.5, 0.6667, 0.4906], ["Si", 0.5, 0.1667, 0.4906], ["Si", 0.6667, 0.5, 0.4906], ["Si", 0.8333, 0.8333, 0.4906], ["Si", 0.6667, 1.0, 0.4906], ["Si", 0.8333, 0.3333, 0.4906], ["Si", 0.0, 0.6667, 0.4906], ["Si", 0.0, 0.1667, 0.4906], ["C", 0.1667, 0.6667, 0.4767], ["C", 0.3333, 0.0, 0.4767], ["C", 0.1667, 0.1667, 0.4767], ["C", 0.3333, 0.5, 0.4767], ["C", 0.5, 0.8333, 0.4767], ["C", 0.5, 0.3333, 0.4767], ["C", 0.6667, 0.6667, 0.4767], ["C", 0.8333, 0.0, 0.4767], ["C", 0.6667, 0.1667, 0.4767], ["C", 0.8333, 0.5, 0.4767], ["C", 0.0, 0.8333, 0.4767], ["C", 0.0, 0.3333, 0.4767], ["Si", 0.1667, 0.6667, 0.4353], ["Si", 0.3333, 0.0, 0.4353], ["Si", 0.1667, 0.1667, 0.4353], ["Si", 0.3333, 0.5, 0.4353], ["Si", 0.5, 0.8333, 0.4353], ["Si", 0.5, 0.3333, 0.4353], ["Si", 0.6667, 0.6667, 0.4353], ["Si", 0.8333, 0.0, 0.4353], ["Si", 0.6667, 0.1667, 0.4353], ["Si", 0.8333, 0.5, 0.4353], ["Si", 0.0, 0.8333, 0.4353], ["Si", 0.0, 0.3333, 0.4353], ["C", 1.0, 0.5, 0.4217], ["C", 0.1667, 0.8333, 0.4217], ["C", 0.0, 0.0, 0.4217], ["C", 0.1667, 0.3333, 0.4217], ["C", 0.3333, 0.6667, 0.4217], ["C", 0.3333, 0.1667, 0.4217], ["C", 0.5, 0.5, 0.4217], ["C", 0.6667, 0.8333, 0.4217], ["C", 0.5, 1.0, 0.4217], ["C", 0.6667, 0.3333, 0.4217], ["C", 0.8333, 0.6667, 0.4217], ["C", 0.8333, 0.1667, 0.4217], ["Si", 1.0, 0.5, 0.3801], ["Si", 0.1667, 0.8333, 0.3801], ["Si", 0.0, 0.0, 0.3801], ["Si", 0.1667, 0.3333, 0.3801], ["Si", 0.3333, 0.6667, 0.3801], ["Si", 0.3333, 0.1667, 0.3801], ["Si", 0.5, 0.5, 0.3801], ["Si", 0.6667, 0.8333, 0.3801], ["Si", 0.5, 1.0, 0.3801], ["Si", 0.6667, 0.3333, 0.3801], ["Si", 0.8333, 0.6667, 0.3801], ["Si", 0.8333, 0.1667, 0.3801], ["C", 0.1667, 0.6667, 0.3663], ["C", 0.3333, 0.0, 0.3663], ["C", 0.1667, 0.1667, 0.3663], ["C", 0.3333, 0.5, 0.3663], ["C", 0.5, 0.8333, 0.3663], ["C", 0.5, 0.3333, 0.3663], ["C", 0.6667, 0.6667, 0.3663], ["C", 0.8333, 0.0, 0.3663], ["C", 0.6667, 0.1667, 0.3663], ["C", 0.8333, 0.5, 0.3663], ["C", 0.0, 0.8333, 0.3663], ["C", 0.0, 0.3333, 0.3663], ["H", 0.1667, 0.6667, 0.3428], ["H", 0.3333, 0.0, 0.3428], ["H", 0.1667, 0.1667, 0.3428], ["H", 0.3333, 0.5, 0.3428], ["H", 0.5, 0.8333, 0.3428], ["H", 0.5, 0.3333, 0.3428], ["H", 0.6667, 0.6667, 0.3428], ["H", 0.8333, 0.0, 0.3428], ["H", 0.6667, 0.1667, 0.3428], ["H", 0.8333, 0.5, 0.3428], ["H", 0.0, 0.8333, 0.3428], ["H", 0.0, 0.3333, 0.3428], ["Si", 0.0018, 0.5079, 0.9976], ["Si", 0.1716, 0.8361, 0.0005], ["Si", 0.0025, 0.9989, 0.9987], ["Si", 0.1667, 0.3322, 0.9999], ["Si", 0.3321, 0.6675, 0.0008], ["Si", 0.3389, 0.1679, 0.0005], ["Si", 0.4976, 0.4953, 0.002], ["Si", 0.6683, 0.8324, 0.9989], ["Si", 0.5043, 0.0035, 1.0], ["Si", 0.6715, 0.3377, 0.9998], ["Si", 0.8357, 0.6722, 0.9994], ["Si", 0.8381, 0.1663, 0.9987], ["C", 0.1672, 0.6675, 0.0143], ["C", 0.3383, 0.0024, 0.0138], ["C", 0.169, 0.1655, 0.0133], ["C", 0.3323, 0.4988, 0.0145], ["C", 0.5027, 0.836, 0.0135], ["C", 0.5028, 0.3334, 0.0147], ["C", 0.6659, 0.6657, 0.0133], ["C", 0.8356, 0.9995, 0.0131], ["C", 0.6722, 0.169, 0.0132], ["C", 0.8354, 0.5046, 0.0132], ["C", 0.0026, 0.8357, 0.014], ["C", 0.0004, 0.3366, 0.012], ["Si", 0.1662, 0.6663, 0.0551], ["Si", 0.3342, 0.0003, 0.0552], ["Si", 0.1669, 0.166, 0.0549], ["Si", 0.3327, 0.4995, 0.0555], ["Si", 0.5007, 0.8343, 0.0549], ["Si", 0.5005, 0.3334, 0.0556], ["Si", 0.6669, 0.6668, 0.055], ["Si", 0.8336, 0.9998, 0.0547], ["Si", 0.6681, 0.167, 0.0548], ["Si", 0.834, 0.5011, 0.0547], ["Si", 0.0002, 0.8339, 0.055], ["Si", 0.9997, 0.3342, 0.0543], ["C", 0.1667, 0.5, 0.0689], ["C", 0.3333, 0.8333, 0.0689], ["C", 0.1667, 1.0, 0.0689], ["C", 0.3333, 0.3333, 0.0689], ["C", 0.5, 0.6667, 0.0689], ["C", 0.5, 0.1667, 0.0689], ["C", 0.6667, 0.5, 0.0689], ["C", 0.8333, 0.8333, 0.0689], ["C", 0.6667, 1.0, 0.0689], ["C", 0.8333, 0.3333, 0.0689], ["C", 0.0, 0.6667, 0.0689], ["C", 0.0, 0.1667, 0.0689], ["Si", 0.1667, 0.5, 0.1104], ["Si", 0.3333, 0.8333, 0.1104], ["Si", 0.1667, 1.0, 0.1104], ["Si", 0.3333, 0.3333, 0.1104], ["Si", 0.5, 0.6667, 0.1104], ["Si", 0.5, 0.1667, 0.1104], ["Si", 0.6667, 0.5, 0.1104], ["Si", 0.8333, 0.8333, 0.1104], ["Si", 0.6667, 1.0, 0.1104], ["Si", 0.8333, 0.3333, 0.1104], ["Si", 0.0, 0.6667, 0.1104], ["Si", 0.0, 0.1667, 0.1104], ["C", 0.1667, 0.6667, 0.1243], ["C", 0.3333, 0.0, 0.1243], ["C", 0.1667, 0.1667, 0.1243], ["C", 0.3333, 0.5, 0.1243], ["C", 0.5, 0.8333, 0.1243], ["C", 0.5, 0.3333, 0.1243], ["C", 0.6667, 0.6667, 0.1243], ["C", 0.8333, 0.0, 0.1243], ["C", 0.6667, 0.1667, 0.1243], ["C", 0.8333, 0.5, 0.1243], ["C", 0.0, 0.8333, 0.1243], ["C", 0.0, 0.3333, 0.1243], ["Si", 0.1667, 0.6667, 0.1657], ["Si", 0.3333, 0.0, 0.1657], ["Si", 0.1667, 0.1667, 0.1657], ["Si", 0.3333, 0.5, 0.1657], ["Si", 0.5, 0.8333, 0.1657], ["Si", 0.5, 0.3333, 0.1657], ["Si", 0.6667, 0.6667, 0.1657], ["Si", 0.8333, 0.0, 0.1657], ["Si", 0.6667, 0.1667, 0.1657], ["Si", 0.8333, 0.5, 0.1657], ["Si", 0.0, 0.8333, 0.1657], ["Si", 0.0, 0.3333, 0.1657], ["C", 1.0, 0.5, 0.1794], ["C", 0.1667, 0.8333, 0.1794], ["C", 0.0, 0.0, 0.1794], ["C", 0.1667, 0.3333, 0.1794], ["C", 0.3333, 0.6667, 0.1794], ["C", 0.3333, 0.1667, 0.1794], ["C", 0.5, 0.5, 0.1794], ["C", 0.6667, 0.8333, 0.1794], ["C", 0.5, 1.0, 0.1794], ["C", 0.6667, 0.3333, 0.1794], ["C", 0.8333, 0.6667, 0.1794], ["C", 0.8333, 0.1667, 0.1794], ["Si", 1.0, 0.5, 0.2209], ["Si", 0.1667, 0.8333, 0.2209], ["Si", 0.0, 0.0, 0.2209], ["Si", 0.1667, 0.3333, 0.2209], ["Si", 0.3333, 0.6667, 0.2209], ["Si", 0.3333, 0.1667, 0.2209], ["Si", 0.5, 0.5, 0.2209], ["Si", 0.6667, 0.8333, 0.2209], ["Si", 0.5, 1.0, 0.2209], ["Si", 0.6667, 0.3333, 0.2209], ["Si", 0.8333, 0.6667, 0.2209], ["Si", 0.8333, 0.1667, 0.2209], ["C", 0.1667, 0.6667, 0.2347], ["C", 0.3333, 0.0, 0.2347], ["C", 0.1667, 0.1667, 0.2347], ["C", 0.3333, 0.5, 0.2347], ["C", 0.5, 0.8333, 0.2347], ["C", 0.5, 0.3333, 0.2347], ["C", 0.6667, 0.6667, 0.2347], ["C", 0.8333, 0.0, 0.2347], ["C", 0.6667, 0.1667, 0.2347], ["C", 0.8333, 0.5, 0.2347], ["C", 0.0, 0.8333, 0.2347], ["C", 0.0, 0.3333, 0.2347], ["H", 0.1667, 0.6667, 0.2582], ["H", 0.3333, 0.0, 0.2582], ["H", 0.1667, 0.1667, 0.2582], ["H", 0.3333, 0.5, 0.2582], ["H", 0.5, 0.8333, 0.2582], ["H", 0.5, 0.3333, 0.2582], ["H", 0.6667, 0.6667, 0.2582], ["H", 0.8333, 0.0, 0.2582], ["H", 0.6667, 0.1667, 0.2582], ["H", 0.8333, 0.5, 0.2582], ["H", 0.0, 0.8333, 0.2582], ["H", 0.0, 0.3333, 0.2582], ["O", 0.1504, 0.5485, 0.6937], ["O", 0.2266, 0.9485, 0.7581], ["N", 0.4574, 0.8595, 0.7516], ["O", 0.3398, 0.6635, 0.9657], ["Al", 0.4321, 0.5009, 0.8538], ["O", 0.6664, 0.3515, 0.6369], ["O", 0.442, 0.8947, 0.8646], ["N", 0.0082, 0.4742, 0.8254], ["N", 0.6411, 0.0428, 0.6935], ["O", 0.0699, 0.2126, 0.8612], ["O", 0.5999, 0.9109, 0.9075], ["Ga", 0.1598, 0.5019, 0.6551], ["Al", 0.8353, 0.286, 0.9005], ["O", 0.4816, 0.4902, 0.9651], ["Al", 0.8207, 0.6613, 0.7064], ["N", 0.9863, 0.1559, 0.6899], ["Al", 0.5756, 0.7415, 0.8965], ["Ga", 0.085, 0.7657, 0.7507], ["O", 0.1493, 0.666, 0.8646], ["Al", 0.4823, 0.6509, 0.951], ["O", 0.3284, 0.9019, 0.6869], ["Al", 0.9901, 0.162, 0.6516], ["O", 0.7872, 0.0628, 0.7404], ["O", 0.6519, 0.987, 0.8214], ["Al", 0.1532, 0.341, 0.891], ["O", 0.7148, 0.6433, 0.7383], ["O", 0.4829, 0.2165, 0.6831], ["O", 0.8915, 0.8353, 0.6901], ["O", 0.0038, 0.3194, 0.9112], ["N", 0.9961, 0.6606, 0.7158], ["N", 0.5449, 0.1955, 0.7473], ["O", 0.5081, 0.4989, 0.6393], ["O", 0.9971, 0.0124, 0.6347], ["O", 0.1538, 0.6416, 0.7659], ["O", 0.998, 0.0012, 0.9622], ["O", 0.808, 0.4231, 0.8831], ["N", 0.6555, 0.8361, 0.6399], ["Al", 0.0177, 0.6977, 0.948], ["Ga", 0.3683, 0.3295, 0.9396], ["Ga", 0.8707, 0.2799, 0.8126], ["O", 0.9396, 0.6997, 0.7812], ["Ga", 0.507, 0.8138, 0.8349], ["O", 0.3006, 0.2659, 0.7699], ["O", 0.6109, 0.4843, 0.7863], ["Al", 0.5354, 0.1899, 0.9437], ["N", 0.9466, 0.1628, 0.8003], ["Ga", 0.2752, 0.1317, 0.8952], ["O", 0.4887, 0.0099, 0.6362], ["Ga", 0.6674, 0.333, 0.7733], ["Ga", 0.4335, 0.0125, 0.7642], ["O", 0.1433, 0.3276, 0.6373], ["O", 0.16, 0.3124, 0.9644], ["O", 0.6644, 0.3341, 0.9644], ["O", 0.5632, 0.7291, 0.7015], ["Ga", 0.9502, 0.5632, 0.8575], ["Ga", 0.3508, 0.6932, 0.7717], ["Al", 0.7541, 0.6669, 0.7766], ["Al", 0.8058, 0.9694, 0.8125], ["Al", 0.5957, 0.0456, 0.8846], ["Al", 0.0352, 0.9174, 0.842], ["Ga", 0.7341, 0.6819, 0.8627], ["O", 0.4221, 0.5671, 0.7633], ["O", 0.8554, 0.7101, 0.6378], ["O", 0.7432, 0.7444, 0.9014], ["Al", 0.1838, 0.0748, 0.7726], ["O", 0.9134, 0.0199, 0.9133], ["O", 0.7593, 0.8137, 0.7936], ["O", 0.8451, 0.1494, 0.9616], ["Al", 0.0235, 0.0188, 0.7044], ["O", 0.88, 0.9438, 0.8478], ["N", 0.4684, 0.258, 0.9117], ["O", 0.5208, 0.025, 0.9629], ["O", 0.8291, 0.1517, 0.6362], ["Al", 0.0266, 0.1666, 0.9408], ["Al", 0.9054, 0.0692, 0.8768], ["Al", 0.952, 0.1553, 0.7586], ["O", 0.0586, 0.3383, 0.7432], ["O", 0.7875, 0.1404, 0.8732], ["Al", 0.3277, 0.0473, 0.6663], ["O", 0.854, 0.6958, 0.9634], ["Ga", 0.2576, 0.8605, 0.8668], ["O", 0.364, 0.4063, 0.7107], ["O", 0.171, 0.835, 0.9654], ["O", 0.8678, 0.4288, 0.7614], ["O", 0.5525, 0.1657, 0.8641], ["Ga", 0.1735, 0.7342, 0.6923], ["O", 0.0048, 0.4994, 0.6373], ["N", 0.1897, 0.9856, 0.8677], ["O", 0.1537, 0.8562, 0.6376], ["O", 0.1142, 0.0385, 0.8104], ["O", 0.6649, 0.5448, 0.6838], ["N", 0.6588, 0.8201, 0.9607], ["Ga", 0.6268, 0.6838, 0.6637], ["Ga", 0.5121, 0.571, 0.7259], ["Ga", 0.5607, 0.1223, 0.8244], ["O", 0.3431, 0.1726, 0.637], ["Ga", 0.5871, 0.8982, 0.7222], ["O", 0.3664, 0.1794, 0.9644], ["Al", 0.8818, 0.8399, 0.9311], ["O", 0.9102, 0.7124, 0.8469], ["N", 0.2032, 0.2363, 0.9149], ["Al", 0.8323, 0.1564, 0.7055], ["Ga", 0.6685, 0.9902, 0.9452], ["O", 0.8215, 0.3183, 0.7053], ["N", 0.7089, 0.2954, 0.8114], ["Ga", 0.1353, 0.2265, 0.8215], ["O", 0.6645, 0.1699, 0.9176], ["Al", 0.0056, 0.8693, 0.6556], ["Al", 0.4203, 0.4309, 0.787], ["Ga", 0.2057, 0.546, 0.8373], ["Ga", 0.9833, 0.4604, 0.725], ["N", 0.0672, 0.083, 0.7433], ["Al", 0.5537, 0.3763, 0.6607], ["O", 0.3992, 0.0144, 0.8044], ["O", 0.9996, 0.5348, 0.9624], ["Ga", 0.6034, 0.194, 0.7091], ["O", 0.2728, 0.4946, 0.871], ["N", 0.3157, 0.4064, 0.8213], ["O", 0.9988, 0.7782, 0.9167], ["O", 0.3211, 0.6511, 0.6381], ["N", 0.5641, 0.7004, 0.8558], ["O", 0.3424, 0.6962, 0.8137], ["Al", 0.603, 0.3354, 0.8809], ["O", 0.4495, 0.5941, 0.9154], ["Ga", 0.9879, 0.5546, 0.7896], ["Ga", 0.2076, 0.292, 0.7323], ["Ga", 0.6246, 0.9816, 0.6554], ["O", 0.5816, 0.4699, 0.8627], ["O", 0.1496, 0.0047, 0.681]]}, "structure_after_r2scan": {"lattice_angstrom": [[9.228, 5.328, 0.0], [-9.228, 5.328, 0.0], [0.0, 0.0, 45.596]], "sites_fractional": [["Si", 0.9982, 0.5009, 0.6018], ["Si", 0.1663, 0.8371, 0.6012], ["Si", 0.9977, 0.9996, 0.5985], ["Si", 0.1621, 0.331, 0.6001], ["Si", 0.3308, 0.6649, 0.6022], ["Si", 0.3355, 0.1684, 0.6014], ["Si", 0.4977, 0.4963, 0.6013], ["Si", 0.6631, 0.8294, 0.6024], ["Si", 0.4944, 0.0002, 0.6007], ["Si", 0.6667, 0.3368, 0.6018], ["Si", 0.8379, 0.6712, 0.6024], ["Si", 0.8287, 0.164, 0.5997], ["C", 0.1661, 0.6687, 0.5882], ["C", 0.3312, 0.0012, 0.587], ["C", 0.1669, 0.1675, 0.5875], ["C", 0.3311, 0.4981, 0.588], ["C", 0.4974, 0.8327, 0.5881], ["C", 0.499, 0.3335, 0.5869], ["C", 0.6657, 0.6645, 0.5886], ["C", 0.8296, 0.9975, 0.5867], ["C", 0.6641, 0.1672, 0.5877], ["C", 0.8339, 0.5025, 0.5881], ["C", 0.0006, 0.8351, 0.5865], ["C", 0.9967, 0.3324, 0.5872], ["Si", 0.1667, 0.6675, 0.5464], ["Si", 0.3329, 0.0, 0.5457], ["Si", 0.1673, 0.1672, 0.5457], ["Si", 0.333, 0.4995, 0.5461], ["Si", 0.4992, 0.8329, 0.5463], ["Si", 0.4999, 0.3335, 0.5459], ["Si", 0.6666, 0.6661, 0.5465], ["Si", 0.832, 0.9989, 0.5455], ["Si", 0.6662, 0.1669, 0.546], ["Si", 0.8335, 0.5007, 0.5464], ["Si", 0.0001, 0.8332, 0.5455], ["Si", 0.9992, 0.3332, 0.5457], ["C", 0.1667, 0.5, 0.5321], ["C", 0.3333, 0.8333, 0.5321], ["C", 0.1667, 1.0, 0.5321], ["C", 0.3333, 0.3333, 0.5321], ["C", 0.5, 0.6667, 0.5321], ["C", 0.5, 0.1667, 0.5321], ["C", 0.6667, 0.5, 0.5321], ["C", 0.8333, 0.8333, 0.5321], ["C", 0.6667, 1.0, 0.5321], ["C", 0.8333, 0.3333, 0.5321], ["C", 0.0, 0.6667, 0.5321], ["C", 0.0, 0.1667, 0.5321], ["Si", 0.1667, 0.5, 0.4906], ["Si", 0.3333, 0.8333, 0.4906], ["Si", 0.1667, 1.0, 0.4906], ["Si", 0.3333, 0.3333, 0.4906], ["Si", 0.5, 0.6667, 0.4906], ["Si", 0.5, 0.1667, 0.4906], ["Si", 0.6667, 0.5, 0.4906], ["Si", 0.8333, 0.8333, 0.4906], ["Si", 0.6667, 1.0, 0.4906], ["Si", 0.8333, 0.3333, 0.4906], ["Si", 0.0, 0.6667, 0.4906], ["Si", 0.0, 0.1667, 0.4906], ["C", 0.1667, 0.6667, 0.4767], ["C", 0.3333, 0.0, 0.4767], ["C", 0.1667, 0.1667, 0.4767], ["C", 0.3333, 0.5, 0.4767], ["C", 0.5, 0.8333, 0.4767], ["C", 0.5, 0.3333, 0.4767], ["C", 0.6667, 0.6667, 0.4767], ["C", 0.8333, 0.0, 0.4767], ["C", 0.6667, 0.1667, 0.4767], ["C", 0.8333, 0.5, 0.4767], ["C", 0.0, 0.8333, 0.4767], ["C", 0.0, 0.3333, 0.4767], ["Si", 0.1667, 0.6667, 0.4353], ["Si", 0.3333, 0.0, 0.4353], ["Si", 0.1667, 0.1667, 0.4353], ["Si", 0.3333, 0.5, 0.4353], ["Si", 0.5, 0.8333, 0.4353], ["Si", 0.5, 0.3333, 0.4353], ["Si", 0.6667, 0.6667, 0.4353], ["Si", 0.8333, 0.0, 0.4353], ["Si", 0.6667, 0.1667, 0.4353], ["Si", 0.8333, 0.5, 0.4353], ["Si", 0.0, 0.8333, 0.4353], ["Si", 0.0, 0.3333, 0.4353], ["C", 1.0, 0.5, 0.4217], ["C", 0.1667, 0.8333, 0.4217], ["C", 0.0, 0.0, 0.4217], ["C", 0.1667, 0.3333, 0.4217], ["C", 0.3333, 0.6667, 0.4217], ["C", 0.3333, 0.1667, 0.4217], ["C", 0.5, 0.5, 0.4217], ["C", 0.6667, 0.8333, 0.4217], ["C", 0.5, 1.0, 0.4217], ["C", 0.6667, 0.3333, 0.4217], ["C", 0.8333, 0.6667, 0.4217], ["C", 0.8333, 0.1667, 0.4217], ["Si", 1.0, 0.5, 0.3801], ["Si", 0.1667, 0.8333, 0.3801], ["Si", 0.0, 0.0, 0.3801], ["Si", 0.1667, 0.3333, 0.3801], ["Si", 0.3333, 0.6667, 0.3801], ["Si", 0.3333, 0.1667, 0.3801], ["Si", 0.5, 0.5, 0.3801], ["Si", 0.6667, 0.8333, 0.3801], ["Si", 0.5, 1.0, 0.3801], ["Si", 0.6667, 0.3333, 0.3801], ["Si", 0.8333, 0.6667, 0.3801], ["Si", 0.8333, 0.1667, 0.3801], ["C", 0.1667, 0.6667, 0.3663], ["C", 0.3333, 0.0, 0.3663], ["C", 0.1667, 0.1667, 0.3663], ["C", 0.3333, 0.5, 0.3663], ["C", 0.5, 0.8333, 0.3663], ["C", 0.5, 0.3333, 0.3663], ["C", 0.6667, 0.6667, 0.3663], ["C", 0.8333, 0.0, 0.3663], ["C", 0.6667, 0.1667, 0.3663], ["C", 0.8333, 0.5, 0.3663], ["C", 0.0, 0.8333, 0.3663], ["C", 0.0, 0.3333, 0.3663], ["H", 0.1667, 0.6667, 0.3428], ["H", 0.3333, 0.0, 0.3428], ["H", 0.1667, 0.1667, 0.3428], ["H", 0.3333, 0.5, 0.3428], ["H", 0.5, 0.8333, 0.3428], ["H", 0.5, 0.3333, 0.3428], ["H", 0.6667, 0.6667, 0.3428], ["H", 0.8333, 0.0, 0.3428], ["H", 0.6667, 0.1667, 0.3428], ["H", 0.8333, 0.5, 0.3428], ["H", 0.0, 0.8333, 0.3428], ["H", 0.0, 0.3333, 0.3428], ["Si", 0.0012, 0.5058, 0.9977], ["Si", 0.1703, 0.8337, 0.0004], ["Si", 0.0017, 0.9967, 0.9991], ["Si", 0.1661, 0.3302, 0.9999], ["Si", 0.3314, 0.6656, 0.0008], ["Si", 0.3379, 0.1658, 0.0007], ["Si", 0.497, 0.4934, 0.002], ["Si", 0.6673, 0.83, 0.999], ["Si", 0.5031, 0.0012, 0.0001], ["Si", 0.6707, 0.3357, 0.9998], ["Si", 0.8348, 0.6698, 0.9998], ["Si", 0.8375, 0.1646, 0.9987], ["C", 0.167, 0.666, 0.0142], ["C", 0.3371, 0.0001, 0.0137], ["C", 0.1685, 0.164, 0.0133], ["C", 0.3317, 0.497, 0.0143], ["C", 0.5019, 0.8342, 0.0134], ["C", 0.5023, 0.3318, 0.0146], ["C", 0.6654, 0.6638, 0.0133], ["C", 0.8348, 0.9978, 0.013], ["C", 0.6714, 0.1672, 0.013], ["C", 0.8346, 0.5024, 0.0132], ["C", 0.0019, 0.8337, 0.0141], ["C", 0.0001, 0.335, 0.0118], ["Si", 0.1662, 0.6661, 0.0551], ["Si", 0.334, 0.9998, 0.0552], ["Si", 0.1669, 0.1657, 0.0549], ["Si", 0.3323, 0.499, 0.0554], ["Si", 0.5005, 0.834, 0.055], ["Si", 0.5004, 0.3332, 0.0556], ["Si", 0.6666, 0.6663, 0.0551], ["Si", 0.8332, 0.9994, 0.0547], ["Si", 0.668, 0.1667, 0.0548], ["Si", 0.8337, 0.5006, 0.0547], ["Si", 0.0002, 0.8335, 0.0551], ["Si", 0.9996, 0.334, 0.0543], ["C", 0.1667, 0.5, 0.0689], ["C", 0.3333, 0.8333, 0.0689], ["C", 0.1667, 1.0, 0.0689], ["C", 0.3333, 0.3333, 0.0689], ["C", 0.5, 0.6667, 0.0689], ["C", 0.5, 0.1667, 0.0689], ["C", 0.6667, 0.5, 0.0689], ["C", 0.8333, 0.8333, 0.0689], ["C", 0.6667, 1.0, 0.0689], ["C", 0.8333, 0.3333, 0.0689], ["C", 0.0, 0.6667, 0.0689], ["C", 0.0, 0.1667, 0.0689], ["Si", 0.1667, 0.5, 0.1104], ["Si", 0.3333, 0.8333, 0.1104], ["Si", 0.1667, 1.0, 0.1104], ["Si", 0.3333, 0.3333, 0.1104], ["Si", 0.5, 0.6667, 0.1104], ["Si", 0.5, 0.1667, 0.1104], ["Si", 0.6667, 0.5, 0.1104], ["Si", 0.8333, 0.8333, 0.1104], ["Si", 0.6667, 1.0, 0.1104], ["Si", 0.8333, 0.3333, 0.1104], ["Si", 0.0, 0.6667, 0.1104], ["Si", 0.0, 0.1667, 0.1104], ["C", 0.1667, 0.6667, 0.1243], ["C", 0.3333, 0.0, 0.1243], ["C", 0.1667, 0.1667, 0.1243], ["C", 0.3333, 0.5, 0.1243], ["C", 0.5, 0.8333, 0.1243], ["C", 0.5, 0.3333, 0.1243], ["C", 0.6667, 0.6667, 0.1243], ["C", 0.8333, 0.0, 0.1243], ["C", 0.6667, 0.1667, 0.1243], ["C", 0.8333, 0.5, 0.1243], ["C", 0.0, 0.8333, 0.1243], ["C", 0.0, 0.3333, 0.1243], ["Si", 0.1667, 0.6667, 0.1657], ["Si", 0.3333, 0.0, 0.1657], ["Si", 0.1667, 0.1667, 0.1657], ["Si", 0.3333, 0.5, 0.1657], ["Si", 0.5, 0.8333, 0.1657], ["Si", 0.5, 0.3333, 0.1657], ["Si", 0.6667, 0.6667, 0.1657], ["Si", 0.8333, 0.0, 0.1657], ["Si", 0.6667, 0.1667, 0.1657], ["Si", 0.8333, 0.5, 0.1657], ["Si", 0.0, 0.8333, 0.1657], ["Si", 0.0, 0.3333, 0.1657], ["C", 1.0, 0.5, 0.1794], ["C", 0.1667, 0.8333, 0.1794], ["C", 0.0, 0.0, 0.1794], ["C", 0.1667, 0.3333, 0.1794], ["C", 0.3333, 0.6667, 0.1794], ["C", 0.3333, 0.1667, 0.1794], ["C", 0.5, 0.5, 0.1794], ["C", 0.6667, 0.8333, 0.1794], ["C", 0.5, 1.0, 0.1794], ["C", 0.6667, 0.3333, 0.1794], ["C", 0.8333, 0.6667, 0.1794], ["C", 0.8333, 0.1667, 0.1794], ["Si", 1.0, 0.5, 0.2209], ["Si", 0.1667, 0.8333, 0.2209], ["Si", 0.0, 0.0, 0.2209], ["Si", 0.1667, 0.3333, 0.2209], ["Si", 0.3333, 0.6667, 0.2209], ["Si", 0.3333, 0.1667, 0.2209], ["Si", 0.5, 0.5, 0.2209], ["Si", 0.6667, 0.8333, 0.2209], ["Si", 0.5, 1.0, 0.2209], ["Si", 0.6667, 0.3333, 0.2209], ["Si", 0.8333, 0.6667, 0.2209], ["Si", 0.8333, 0.1667, 0.2209], ["C", 0.1667, 0.6667, 0.2347], ["C", 0.3333, 0.0, 0.2347], ["C", 0.1667, 0.1667, 0.2347], ["C", 0.3333, 0.5, 0.2347], ["C", 0.5, 0.8333, 0.2347], ["C", 0.5, 0.3333, 0.2347], ["C", 0.6667, 0.6667, 0.2347], ["C", 0.8333, 0.0, 0.2347], ["C", 0.6667, 0.1667, 0.2347], ["C", 0.8333, 0.5, 0.2347], ["C", 0.0, 0.8333, 0.2347], ["C", 0.0, 0.3333, 0.2347], ["H", 0.1667, 0.6667, 0.2582], ["H", 0.3333, 0.0, 0.2582], ["H", 0.1667, 0.1667, 0.2582], ["H", 0.3333, 0.5, 0.2582], ["H", 0.5, 0.8333, 0.2582], ["H", 0.5, 0.3333, 0.2582], ["H", 0.6667, 0.6667, 0.2582], ["H", 0.8333, 0.0, 0.2582], ["H", 0.6667, 0.1667, 0.2582], ["H", 0.8333, 0.5, 0.2582], ["H", 0.0, 0.8333, 0.2582], ["H", 0.0, 0.3333, 0.2582], ["O", 0.1424, 0.5277, 0.6935], ["O", 0.2153, 0.9265, 0.7584], ["N", 0.4236, 0.8257, 0.7476], ["O", 0.3394, 0.6612, 0.9656], ["Al", 0.4331, 0.49, 0.8527], ["O", 0.6615, 0.3457, 0.6368], ["O", 0.444, 0.8868, 0.8634], ["N", 0.0008, 0.4617, 0.827], ["N", 0.6275, 0.0183, 0.6937], ["O", 0.0721, 0.2029, 0.8618], ["O", 0.597, 0.9051, 0.9071], ["Ga", 0.1588, 0.4937, 0.6545], ["Al", 0.8358, 0.2804, 0.9006], ["O", 0.4813, 0.4877, 0.9649], ["Al", 0.8101, 0.6453, 0.7049], ["N", 0.9683, 0.1276, 0.6907], ["Al", 0.5711, 0.7345, 0.8962], ["Ga", 0.0767, 0.7417, 0.7516], ["O", 0.1485, 0.6666, 0.8643], ["Al", 0.4799, 0.6467, 0.9509], ["O", 0.3252, 0.8645, 0.687], ["Al", 0.985, 0.1519, 0.6528], ["O", 0.7913, 0.0754, 0.7458], ["O", 0.6541, 0.9741, 0.8206], ["Al", 0.1552, 0.3362, 0.891], ["O", 0.7072, 0.6356, 0.7369], ["O", 0.4779, 0.1925, 0.6826], ["O", 0.8951, 0.8221, 0.6903], ["O", 0.0061, 0.3191, 0.9103], ["N", 0.984, 0.6375, 0.7162], ["N", 0.5374, 0.1713, 0.7473], ["O", 0.4952, 0.4847, 0.6384], ["O", 0.999, 0.0071, 0.6353], ["O", 0.1424, 0.6196, 0.7681], ["O", 0.9964, 0.9969, 0.9624], ["O", 0.8059, 0.4153, 0.8833], ["N", 0.6558, 0.8281, 0.6401], ["Al", 0.0147, 0.6936, 0.9481], ["Ga", 0.3656, 0.3238, 0.9404], ["Ga", 0.8682, 0.2607, 0.816], ["O", 0.9283, 0.6757, 0.7808], ["Ga", 0.5075, 0.8018, 0.8337], ["O", 0.3027, 0.2446, 0.7693], ["O", 0.6126, 0.465, 0.7842], ["Al", 0.5347, 0.1854, 0.9442], ["N", 0.9534, 0.1545, 0.8022], ["Ga", 0.2745, 0.1257, 0.8958], ["O", 0.4857, 0.002, 0.6369], ["Ga", 0.6651, 0.3094, 0.7726], ["Ga", 0.4234, 0.9871, 0.7635], ["O", 0.1373, 0.3177, 0.6377], ["O", 0.1591, 0.3083, 0.9643], ["O", 0.6639, 0.3305, 0.9643], ["O", 0.5135, 0.6898, 0.6974], ["Ga", 0.9461, 0.5562, 0.8581], ["Ga", 0.3387, 0.6652, 0.7707], ["Al", 0.7476, 0.6505, 0.7757], ["Al", 0.8085, 0.9566, 0.8119], ["Al", 0.5975, 0.04, 0.8841], ["Al", 0.033, 0.9073, 0.8427], ["Ga", 0.7333, 0.6765, 0.8634], ["O", 0.4175, 0.5446, 0.763], ["O", 0.8657, 0.7034, 0.6374], ["O", 0.7393, 0.74, 0.9017], ["Al", 0.1772, 0.0558, 0.7727], ["O", 0.9109, 0.0162, 0.9136], ["O", 0.7556, 0.7948, 0.7946], ["O", 0.8447, 0.1459, 0.9614], ["Al", 0.0233, 0.0035, 0.7052], ["O", 0.8783, 0.9333, 0.8484], ["N", 0.467, 0.2499, 0.9118], ["O", 0.5199, 0.021, 0.9627], ["O", 0.8261, 0.1451, 0.6364], ["Al", 0.0248, 0.1607, 0.9415], ["Al", 0.9062, 0.062, 0.8769], ["Al", 0.9595, 0.1563, 0.7601], ["O", 0.0739, 0.3365, 0.7444], ["O", 0.7899, 0.136, 0.8724], ["Al", 0.3277, 0.0248, 0.664], ["O", 0.8519, 0.6926, 0.9636], ["Ga", 0.2638, 0.8617, 0.8664], ["O", 0.3642, 0.3819, 0.7103], ["O", 0.1684, 0.8316, 0.9652], ["O", 0.8627, 0.4054, 0.7608], ["O", 0.5505, 0.1569, 0.8636], ["Ga", 0.1526, 0.7073, 0.6929], ["O", 0.0066, 0.4989, 0.6374], ["N", 0.1904, 0.9813, 0.8679], ["O", 0.1661, 0.8624, 0.6376], ["O", 0.1107, 0.0206, 0.8106], ["O", 0.6491, 0.5313, 0.6832], ["N", 0.6582, 0.8162, 0.9605], ["Ga", 0.5946, 0.6606, 0.6622], ["Ga", 0.5062, 0.5543, 0.7244], ["Ga", 0.5575, 0.1064, 0.8238], ["O", 0.3513, 0.1743, 0.6374], ["Ga", 0.4814, 0.8437, 0.7093], ["O", 0.3651, 0.1751, 0.9646], ["Al", 0.8767, 0.834, 0.9321], ["O", 0.909, 0.7049, 0.8477], ["N", 0.2025, 0.2307, 0.9152], ["Al", 0.8138, 0.1199, 0.709], ["Ga", 0.6675, 0.9859, 0.9452], ["O", 0.8142, 0.2913, 0.7051], ["N", 0.7082, 0.2783, 0.8111], ["Ga", 0.142, 0.216, 0.8225], ["O", 0.6647, 0.1644, 0.9171], ["Al", 0.0064, 0.8618, 0.6557], ["Al", 0.4228, 0.4082, 0.7865], ["Ga", 0.1991, 0.5512, 0.8391], ["Ga", 0.9753, 0.4326, 0.7249], ["N", 0.0644, 0.0713, 0.7437], ["Al", 0.5303, 0.3484, 0.6592], ["O", 0.3978, 0.9874, 0.8043], ["O", 0.9983, 0.5317, 0.9624], ["Ga", 0.6012, 0.1779, 0.7091], ["O", 0.2707, 0.4855, 0.869], ["N", 0.3295, 0.378, 0.8217], ["O", 0.9934, 0.7726, 0.9168], ["O", 0.3215, 0.6435, 0.638], ["N", 0.5622, 0.6904, 0.8556], ["O", 0.3418, 0.6762, 0.8131], ["Al", 0.6008, 0.3263, 0.8811], ["O", 0.4432, 0.5893, 0.9152], ["Ga", 0.9727, 0.5284, 0.7901], ["Ga", 0.2119, 0.2762, 0.7334], ["Ga", 0.6377, 0.9845, 0.6542], ["O", 0.5851, 0.4648, 0.8635], ["O", 0.1543, 0.9887, 0.682]]}, "definitions": "The barrier for holes is the channel's valence edge less the insulator's, and that for electrons is the insulator's conduction edge less the channel's. By our own rule, the glass's valence edge passes over one filled level for every 20 anions, which in oxides usually puts it 0.2 to 0.7 eV under the highest, and with nitrogen can put it further. Its conduction edge passes over up to as many empty levels that are spread over fewer than ten atoms.", "run_times": ["r²SCAN and HSE06 on the channel's crystal (8 atoms): 8 s on 16 vCPUs (Intel Xeon).", "melt, quench and vibrations of the glass with PET-MAD, 6 runs (128 atoms): 2,276 to 3,330 s each on 4 vCPUs (AMD EPYC).", "r²SCAN relaxation of the glass in the DFT code, 6 runs (128 atoms): 139 to 602 s each on 16 vCPUs (AMD EPYC, Intel Xeon).", "levels of the glass in the DFT code, once with HSE06 and twice with dielectric-dependent PBE0, 6 runs (128 atoms): 248 to 465 s each on 16 vCPUs (AMD EPYC, Intel Xeon).", "melt and quench of the insulator on the channel with PET-MAD, 10 runs (297 atoms): 1,464 to 3,398 s each on 16 vCPUs (AMD EPYC).", "r²SCAN relaxation of the stack in the DFT code, 10 runs (393 atoms): 139 to 322 s each on 16 vCPUs (AMD EPYC, Intel Xeon)."]}